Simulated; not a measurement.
{"formula": "CaSiP2", "space_group": "P4_12_12", "property": "spin–orbit splittings at the band edges", "method": {"name": "r²SCAN with spin–orbit coupling", "program": "dft", "known_error": "In our tests on 11 semiconductors with no atom heavier than tellurium, r²SCAN's split-off energies were typically 5% under the measured ones (in Carrier and Wei, arXiv:cond-mat/0403409), while its gaps are usually too narrow, and its spin splittings have had only one test against measurement (Sakano et al., arXiv:1205.3005)."}, "notes": ["The bands, and so the gap, were made self-consistent with spin–orbit coupling, with no atom moved.", "The remaining notes are on the crystal's structure and ground state.", "The gap in r²SCAN is typically 20 to 30% too narrow, by our tests."], "values": {"r²SCAN_gap_without_the_coupling_eV": 1.28, "r²SCAN_gap_with_the_coupling_eV": 1.28, "valence_top_at": "Γ", "conduction_bottom_at": "Γ", "valence_spin_splitting_meV": 0, "valence_spin_splitting_coefficient_α_eV_Å": "under 0.05", "conduction_spin_splitting_meV": 0, "conduction_spin_splitting_coefficient_α_eV_Å": "under 0.05"}, "structure": {"cell": {"a": 7.185, "c": 26.24}, "sites": [["Ca", "8b", 0.1229, 0.1544, 0.0689], ["Ca", "8b", 0.1286, 0.3444, 0.6858], ["Si", "8b", 0.1148, 0.627, 0.7943], ["Si", "8b", 0.1157, 0.124, 0.8], ["P", "4a", 0.3653, 0.3653, 0], ["P", "4a", 0.8831, 0.8831, 0], ["P", "8b", 0.0668, 0.8688, 0.8482], ["P", "8b", 0.072, 0.3821, 0.8474], ["P", "8b", 0.1132, 0.6324, 0.4917]], "relaxed_in": "r²SCAN", "starting_structure": "a calculated one from the Materials Project"}, "ground_state": {"method": "r²SCAN", "program": "dft", "energy_above_hull_meV_per_atom": 14, "magnetic_order": "none"}, "notes_on_the_results": {"notes": ["Without the coupling, neither edge is a threefold level that lies clear of the other bands, so no split-off energy is given.", "Spins at the valence edge: the band's two branches lie within 1 meV of each other. Near Γ they have no splitting that is linear in k, or one with a coefficient under 0.05 eV Å. The fit gives about 0.007, which is too small to be resolved here.", "Spins at the conduction edge: the band's two branches lie within 1 meV of each other. Near Γ they have no splitting that is linear in k, or one with a coefficient under 0.05 eV Å.", "The remaining notes are on the crystal's structure and ground state.", "An estimate puts this formula's other structure higher. It rests on a stored DFT result in the DFT code's r²SCAN+rVV10, shifted by a fit to the scale of the DFT code's r²SCAN. Only the shift depends on a structure that a learned potential relaxed."]}, "run_times": {"this_property": ["r²SCAN+SOC single point with band energies (64 atoms, 16 k-points, with a search for the band edges over many further k-points): 11 min on 16 vCPUs (AMD EPYC)."]}}